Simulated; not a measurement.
{"formula": "ZrCu2Zn", "space_group": "Fm-3m", "property": "dilute substitutional solute", "of": {"solute": "Pt"}, "method": {"name": "r²SCAN supercell, relaxed in a fixed cell and corrected for its strain", "program": "dft", "known_error": "In pure non-magnetic metals, plain r²SCAN missed 22 measured heats of solution by 0.13 eV on average and up to 0.5, 32 changes of volume by 0.6 Å³ and up to 3.8, with transition metals' the worst, and 18 bindings with a vacancy by 0.07 eV and up to 0.2, and all three heats at saturation were 0.3 to 0.7 eV too high; no compound was checked."}, "notes": ["One atom of Pt took the place of one of Cu or Zn or Zr in a supercell of 64 atoms that repeats every 10.7 Å, and the atoms were relaxed in the fixed cell. Each of three unlike sites was calculated."], "caution": "Some of these results are doubtful; see the notes after them.", "structure": {"cell": {"a": 6.16}, "sites": [["Zr", "4a", 0, 0, 0], ["Cu", "8c", 0.25, 0.25, 0.25], ["Zn", "4b", 0.5, 0.5, 0.5]], "relaxed_in": "r²SCAN", "starting_structure": "a measured one from the Crystallography Open Database"}, "values": {"replaces": "Cu", "heat_of_solution_from_its_element_eV": -1.31, "chemical_potential_of_the_replaced_atom_for_that_heat_from_its_element_eV": -0.11, "heat_of_solution_at_saturation_eV": 0.59, "change_of_volume_Å3_per_solute_atom": 5.0}, "ground_state": {"method": "r²SCAN", "program": "dft", "energy_above_hull_meV_per_atom": 0, "magnetic_order": "none"}, "notes_on_the_results": {"notes": ["Its heat of solution on Cu is −1.31 eV, counted from fcc Pt (space group Fm-3m), so dissolving it gives off heat. That is for the growth of the host that favours the solute most, with a chemical potential, counted from the element at 0 K, of −0.11 eV for Cu, in equilibrium with solid Zr₁₄Cu₅₁ from the Materials Project and solid Zr₃Cu₂Zn₄ from our own calculations. The heat would be −1.06 eV on Zn and 0.72 eV on Zr, in the growth that favours each. So those differences needn't be site preferences. The Pt prefers the site of Cu to that of Zn by 0.25 eV where the host is grown poorest in Cu or Zn, and the site of Cu to that of Zn by 0.30 eV where it is poorest in Zr. At saturation the heat on Cu is 0.59 eV, with chemical potentials, counted from the elements at 0 K, of −1.83 eV for Pt and −0.04 eV for Cu, in equilibrium with solid Zr₁₄Cu₅₁ from the Materials Project, solid Zr₆Cu₇Zn₁₆ from the Materials Project and solid ZrPtZn from Alexandria. That heat depends on how stable solid ZrPtZn really is, for which only a predicted structure was used. The higher the heat at saturation, the less dissolves.", "With the Pt on Cu, relaxing moves the nearest atoms: 4 Zr by 0.05 Å outwards; 4 Zn by 0.05 Å outwards; 6 Cu by 0.01 Å inwards. The Pt stays on the site, and as nearest neighbours has 4 Zr at 2.72 Å, 4 Zn at 2.72 Å and 6 Cu at 3.07 Å. By the cell's stress and the host's bulk modulus, each atom of Pt would swell the crystal by 5.0 Å³, or 35% of a mean atom's volume. The Pt has next to no moment.", "On Zn the Pt would change the volume by +0.5 Å³, and has 8 Cu at 2.73 Å and 6 Zr at 3.03 Å. On Zr it would change the volume by −3.8 Å³, and has 8 Cu at 2.50 to 2.61 Å and 6 Zn at 2.87 to 3.47 Å.", "No site between the atoms was calculated. Each cell was relaxed again after the Pt had been pushed 0.3 Å off its place, so that no symmetry could hold it. That lowered the cell's energy by 0.08 eV for the lone Pt on Zr, and the results above are for that form. A lower form may still have been missed. Zero-point motion and the entropy of vibrations are left out."]}, "run_times": {"this_property": ["Choice of a supercell: 3 s on 16 vCPUs (AMD EPYC).", "r²SCAN single point, 3 runs (4 atoms, 3,456 k-points): 8 to 9 s each on 4 vCPUs (AMD EPYC), summing to 25 s.", "r²SCAN single point, 8 runs (64 atoms): from 22 s (3×3×3 k-mesh, spin-polarised) to 9.6 min (6×6×6 k-mesh) on 16 vCPUs (AMD EPYC), summing to 17 min.", "r²SCAN relaxation in a fixed cell, 10 runs (64 atoms, 3×3×3 k-mesh): from 16 s (3 steps) to 3.2 min (7 steps) on 16 vCPUs (AMD EPYC), summing to 12 min.", "Together these used 7.8 vCPU-hours.", "Its runs, timed or not, include those on the perfect crystal, but not any shared ones behind its elements' energies and its competing phases."]}}